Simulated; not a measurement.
{"formula": "Ba3Sn2O7", "space_group": "Cmmm", "property": "Seebeck coefficient against doping and temperature", "of": {"carriers": "electrons"}, "method": {"name": "Boltzmann equation at a constant relaxation time, on HSE06's bands with spin–orbit coupling, as our own script fitted them to its levels and r²SCAN's", "program": "The DFT code and BoltzTraP2 26.3.1", "known_error": "In our only tests with gaps over 1 eV in r²SCAN, on three oxides and TiCoSb, whose gaps reach 2.2 eV, it fell short of all 14 measured coefficients, typically by a third. Our checks add no k-points between the lines that a note describes, so a value can occasionally be off by several times what they show, above all where many bands cross near an edge, as in a supercell."}, "notes": ["Each mass is that of one parabolic band with as many electrons and the same conductivity or Seebeck coefficient.", "The values without an axis are for grains of all orientations side by side.", "While one sign of carrier conducts, the coefficient depends on how the relaxation time changes with energy, and not on its length. The second set of values has scattering in proportion to the density of states, which in doped crystals missed measurements by more, nearly always falling short, and sometimes had the wrong sign.", "The highest power factor is sought among the dopings of 10¹⁷ to 10²¹ per cm³ that give the coefficient the carriers' own sign, and leave the Fermi level within 0.5 eV of the gap.", "Doping only moves the Fermi level in the static crystal's bands, which is crude at 10²¹ per cm³. Phonon drag and polarons are left out, and whether the crystal can be so doped or so heated isn't calculated.", "The remaining notes are on the crystal's structure and ground state.", "The gap in r²SCAN+rVV10 is typically 20 to 30% too narrow, by our tests."], "caution": "Some of these results are doubtful; see the notes after them.", "structure": {"cell": {"a": 4.158, "b": 21.885, "c": 4.052}, "sites": [["Ba", "2a", 0, 0, 0], ["Ba", "4i", 0, 0.1825, 0], ["Sn", "4j", 0, 0.4049, 0.5], ["O", "2c", 0.5, 0, 0.5], ["O", "4i", 0, 0.4058, 0], ["O", "4j", 0, 0.0937, 0.5], ["O", "4j", 0, 0.3114, 0.5]], "relaxed_in": "r²SCAN+rVV10", "starting_structure": "a calculated one from the Alexandria database"}, "values": {"net_doping_per_cm3": [1e+18, 1e+19, 1e+20, 1e+21], "seebeck_coefficient_microvolt_per_K": {"300 K": [-350, -166, -47, null], "600 K": [-441, -248, -90, null], "900 K": [-495, -300, -127, null]}, "seebeck_coefficient_with_scattering_by_density_of_states_microvolt_per_K": {"300 K": [-305, -127, -25, null], "600 K": [-391, -200, -52, null], "900 K": [-442, -247, -80, null]}, "seebeck_coefficient_by_axis_microvolt_per_K": {"a": {"300 K": [-351, -167, -49, null], "600 K": [-444, -251, -95, null], "900 K": [-501, -306, -134, null]}, "b": {"300 K": [-347, -163, -41, null], "600 K": [-433, -239, -75, null], "900 K": [-478, -282, -99, null]}, "c": {"300 K": [-352, -168, -50, null], "600 K": [-445, -252, -97, null], "900 K": [-502, -307, -136, null]}}, "conductivity_over_relaxation_time_1e18_per_ohm_m_s": {"300 K": [0.084, 0.83, 7.5, null], "600 K": [0.08, 0.8, 7.3, null], "900 K": [0.077, 0.76, 7.0, null]}, "conductivity_over_relaxation_time_by_axis_1e18_per_ohm_m_s": {"a": {"300 K": [0.091, 0.9, 8.4, null], "600 K": [0.088, 0.88, 8.3, null], "900 K": [0.086, 0.85, 8.2, null]}, "b": {"300 K": [0.075, 0.73, 6.0, null], "600 K": [0.069, 0.68, 5.6, null], "900 K": [0.062, 0.61, 5.1, null]}, "c": {"300 K": [0.086, 0.86, 8.1, null], "600 K": [0.084, 0.84, 8.0, null], "900 K": [0.082, 0.82, 7.9, null]}}, "fermi_level_above_the_conduction_band_bottom_eV": {"300 K": [-0.04, 0.04, 0.22, null], "600 K": [-0.14, 0.0, 0.21, null], "900 K": [-0.25, -0.07, 0.19, null]}, "conductivity_mass_in_electron_masses": {"300 K": [0.34, 0.34, 0.37, null], "600 K": [0.35, 0.35, 0.38, null], "900 K": [0.37, 0.37, 0.4, null]}, "seebeck_mass_in_electron_masses": {"300 K": [0.33, 0.33, 0.34, null], "600 K": [0.33, 0.33, 0.34, null], "900 K": [0.34, 0.34, 0.35, null]}, "highest_power_factor_over_relaxation_time_1e10_W_per_m_K2_s": {"300 K": 2.4, "600 K": 6.5, "900 K": 11}, "doping_at_that_power_factor_per_cm3": {"300 K": 2e+19, "600 K": 5e+19, "900 K": 8e+19}, "seebeck_coefficient_at_that_power_factor_microvolt_per_K": {"300 K": -134, "600 K": -135, "900 K": -141}, "gap_of_these_bands_eV": 3.52}, "ground_state": {"method": "r²SCAN+rVV10", "program": "dft", "energy_above_hull_meV_per_atom": 81, "magnetic_order": "none"}, "notes_on_the_results": {"notes": ["The bands are r²SCAN's, corrected by a fit to HSE06's own levels at 65 k-points. Near the edges the fit misses a point that is left out of it by about 8 meV, on average.", "The bands have a gap of 3.52 eV, against a gap of 2.61 eV in r²SCAN with spin–orbit coupling.", "Within 0.3 eV of their bottom, the conduction bands have minima at Γ (one valley).", "The sums count the calculated bands' states within 1.2 eV of the band edges, with BoltzTraP2's limit on the Fermi function's argument (fd._FD_XMAX) set to 60. For the second set, our script finds the mean squared velocity at each energy in bins of 0.005 meV, on up to eight randomly shifted k-meshes.", "BoltzTraP2 interpolated the bands from 491 k-points that symmetry leaves distinct, and misses further points near the edges by about 1 meV. The crystal's lattice planes lie up to 10.9 Å apart, so each k-point near a band edge was put on a line of 12 across the zone, at right angles to those planes. As a check, the sums were repeated with lines of half as many, and with a Fourier series that is smoother from one line to the next, each time with other random shifts. That changes the given tables of Seebeck coefficients and conductivities by 1% or less, with a coefficient's size taken as at least 86 μV/K and at most 500.", "A null Seebeck coefficient at one doping is where the Fermi level would lie over 0.5 eV beyond the gap, which wasn't calculated.", "The remaining notes are on the crystal's structure and ground state.", "The crystal lies 81 meV per atom above another structure of this formula, one from the Materials Project in space group I4/mmm."]}, "run_times": {"this_property": ["r²SCAN single point, 2 runs (12 atoms): 7 s (60 k-points) and 14 s (243 k-points) on 4 vCPUs (AMD EPYC).", "r²SCAN single point with band energies, 2 runs (12 atoms, 60 k-points): 8 s (bands at 18 k-points) and 14 s (bands at 83 k-points) on 4 vCPUs (AMD EPYC).", "r²SCAN+SOC single point with band energies, 6 runs (12 atoms, 60 k-points): from 7 s (bands at 7 k-points) to 20 s (bands at 97 k-points) on 16 vCPUs, summing to 74 s.", "Gaussian-process model of a hybrid's correction to the bands, 4 runs: 2 to 3 s each on 4 vCPUs (Intel Xeon), summing to 9 s.", "HSE06+SOC single point with band energies, 3 runs (12 atoms, 20 k-points, light settings): from 54 s (bands at 17 k-points) to 66 s (bands at 22 k-points) on 16 vCPUs (AMD EPYC), summing to 2.9 min.", "r²SCAN+SOC single point with band energies, 3 runs (12 atoms, 60 k-points): from 42 s (bands at 107 k-points) to 44 s (bands at 106 k-points) on 16 vCPUs (Intel Xeon), summing to 2.1 min.", "BoltzTraP2, band interpolation and Boltzmann transport, 3 runs (12 atoms, 13 bands): from 14 s (491 irreducible k-points) to 21 s (301 irreducible k-points) on 4 vCPUs (AMD EPYC), summing to 50 s.", "BoltzTraP2, band interpolation and search for valleys (12 atoms, 13 bands, 177 irreducible k-points): 4 s on 4 vCPUs (AMD EPYC).", "Together these used 1.8 vCPU-hours."]}}